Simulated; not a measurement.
{"formula": "Co5In6", "space_group": "Immm", "property": "altermagnetism and spin splitting", "method": {"name": "r²SCAN", "program": "dft", "known_error": "Its classing of a given order agreed with a second analysis for all 137 antiferromagnets in our tests, so it is as sure as the calculated order and structure."}, "notes": ["The remaining notes are on the crystal's structure and ground state.", "r²SCAN puts the magnetic metals Cr, Fe and Co too low in energy beside many of their compounds, so one that has been made can seem unstable, most of all where that element is among its competing phases.", "r²SCAN can give a metal moments that are too large, or that the real one lacks, and can choose the wrong order."], "caution": "The crystal's structure or ground state is in some doubt; see the notes after the results.", "values": {"is_altermagnet": false, "largest_spin_moment_within_a_sphere_μB": 1.34}, "structure": {"cell": {"a": 4.422, "b": 6.182, "c": 13.199}, "sites": [["Co", "2a", 0, 0, 0], ["Co", "4i", 0, 0, 0.3291], ["Co", "4j", 0.5, 0, 0.1643], ["In", "4h", 0, 0.2411, 0.5], ["In", "8l", 0, 0.2546, 0.163]], "relaxed_in": "r²SCAN", "starting_structure": "a guess, made by putting other elements into a known structure and scaling its cell"}, "ground_state": {"method": "r²SCAN", "program": "dft", "energy_above_hull_meV_per_atom": 155, "magnetic_order": "antiferromagnetic"}, "notes_on_the_results": {"notes": ["In the calculated order, spins are opposed in half of the Co1–Co3 pairs at 3.10 Å and in 3/4 of the Co2–Co3 pairs at 3.10 Å. An element's sites are numbered as they come in the structure. The real crystal's pattern can be another.", "It isn't an altermagnet, since a translation takes one spin's atoms to the other's, which makes the two spins' bands the same at every k-point. None of the orders that were searched is one.", "The remaining notes are on the crystal's structure and ground state.", "In its magnetic order, a distortion strains the crystal by up to 0.8% and shifts atoms by up to 0.03 Å, which is averaged out in the structure that is given."]}}